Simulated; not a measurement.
{"formula": "SrCa2LaAg4", "space_group": "R-3m", "property": "plasma frequency and Fermi velocity", "method": {"name": "r²SCAN", "program": "The DFT code and BoltzTraP2 26.3.1", "known_error": "In our tests on 28 metals, its plasma frequencies missed the measured ones by 13% in the median and were mostly too high, most of all in the magnets Fe and FeSn, at 1.7 and 2.6 times the measured."}, "notes": ["BoltzTraP2 interpolated the bands from 728 irreducible k-points. The sums over the Fermi surface are at 300 K, without spin–orbit coupling. The plasma frequency is Drude's, unscreened. All electrons are taken to have one mean free path λ, which isn't calculated. Correlations that make electrons heavier are left out."], "structure": {"cell": {"a": 5.326, "c": 26.234}, "sites": [["Sr", "3a", 0, 0, 0], ["Ca", "6c", 0, 0, 0.2502], ["La", "3b", 0, 0, 0.5], ["Ag", "6c", 0, 0, 0.128], ["Ag", "6c", 0, 0, 0.3783]], "relaxed_in": "r²SCAN", "starting_structure": "a calculated one from the Alexandria database"}, "values": {"plasma_frequency_eV": 4.06, "rms_fermi_velocity_1e5_m_per_s": 5.01, "resistivity_times_mean_free_path_1e-16_ohm_m2": 16.0, "lowest_plasma_frequency_eV": 3.94, "highest_plasma_frequency_eV": 4.11, "resistivity_times_mean_free_path_along_best_axis_1e-16_ohm_m2": 15.4, "resistivity_times_mean_free_path_along_worst_axis_1e-16_ohm_m2": 17.1}, "ground_state": {"method": "r²SCAN", "program": "dft", "energy_above_hull_meV_per_atom": 28, "magnetic_order": "none"}, "notes_on_the_results": {"notes": ["The plasma frequency is 4.11 eV in the ab plane and 3.94 along c, with a root mean square of 4.06. On their own k-mesh, these sums have 0.67 states per eV and atom at the Fermi level.", "The resistivity times λ is 15.4 × 10⁻¹⁶ Ω m² in the ab plane and 17.1 along c, with a harmonic mean of 16.0."]}, "run_times": {"this_property": ["r²SCAN single point with band energies (8 atoms, 242 k-points, bands at 48 k-points): 18 s on 4 vCPUs (AMD EPYC).", "r²SCAN single point with band energies, 6 runs (8 atoms, 242 k-points): from 12 s (bands at 132 k-points) to 27 s (bands at 320 k-points) on 16 vCPUs (AMD EPYC), summing to 2.0 min.", "BoltzTraP2, band interpolation and Boltzmann transport, 4 runs (8 atoms, 5 bands): from 5 s (48 irreducible k-points) to 6 s (728 irreducible k-points) on 4 vCPUs (AMD EPYC), summing to 22 s.", "Together these used 34 vCPU-minutes."]}}